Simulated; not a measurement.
{"formula": "MnNi4Cu", "space_group": "P2_1/m", "property": "electric field gradients and quadrupole couplings", "method": {"name": "r²SCAN", "program": "our DFT code", "known_error": "In our tests on 74 crystals, none a known magnet or with a U, 83 quadrupole couplings lay typically 10% from the measured ones, but small ones can be far off, and in four salts with nearly degenerate d orbitals Fe's Mössbauer splittings were mostly 1.6 to 3 times too large."}, "notes": ["The gradients are for atoms at rest. Vzz is the tensor's principal value of largest size. A coupling is the size of eQVzz/h, for the isotope's tabulated quadrupole moment Q (Stone, IAEA, INDC(NDS)-0833, 2021). A site's number counts its element's sites in the structure's order.", "The gradients are those of the magnetic state, whose order, uneven filling of the orbitals or slight distortion can give a site a gradient or an asymmetry that the structure's symmetry forbids. Where it makes a site's atoms differ, the largest is given. An NQR line leaves out the hyperfine field of that order, which would split it.", "The remaining notes are on the crystal's structure and ground state.", "r²SCAN can give a metal moments that are too large, or that the real one lacks, and can choose the wrong order."], "caution": "Some of these results are doubtful; see the notes after them.", "values": {"sites": {"Mn": {"Vzz_1e21_V_per_m2": 0.74, "asymmetry": 0.7, "isotope": "55Mn", "quadrupole_coupling_size_MHz": 5.9, "highest_NQR_line_MHz": 1.64}, "Ni1": {"Vzz_1e21_V_per_m2": 2.09, "asymmetry": 0.51, "isotope": "61Ni", "quadrupole_coupling_size_MHz": 8.2, "highest_NQR_line_MHz": 4.28}, "Ni2": {"Vzz_1e21_V_per_m2": -1.65, "asymmetry": 0.4, "isotope": "61Ni", "quadrupole_coupling_size_MHz": 6.46, "highest_NQR_line_MHz": 3.31}, "Ni3": {"Vzz_1e21_V_per_m2": 1.78, "asymmetry": 0.92, "isotope": "61Ni", "quadrupole_coupling_size_MHz": 6.97, "highest_NQR_line_MHz": 3.94}, "Cu": {"Vzz_1e21_V_per_m2": 1.12, "asymmetry": 0.98, "isotope": "63Cu", "quadrupole_coupling_size_MHz": 5.95, "highest_NQR_line_MHz": 3.42}}}, "structure": {"cell": {"a": 4.314, "b": 5.047, "c": 6.14, "beta": 91.19}, "sites": [["Mn", "2e", 0.1702, 0.25, 0.3342], ["Ni", "2a", 0, 0, 0], ["Ni", "2e", 0.4986, 0.25, 0.9959], ["Ni", "4f", 0.3323, 0.0037, 0.6738], ["Cu", "2e", 0.827, 0.25, 0.6651]], "relaxed_in": "r²SCAN", "starting_structure": "a calculated one from the Alexandria database"}, "ground_state": {"method": "r²SCAN", "program": "our DFT code", "energy_above_hull_meV_per_atom": 63, "magnetic_order": "ferromagnetic"}, "notes_on_the_results": {"notes": ["By Löwdin's projections, Cu's d orbitals hold 9.73 electrons, and dxy + dx²−y² − (dxz + dyz)/2 − dz² is +0.01, with z along the axis of Vzz. These counts move charge from anions to cations, so they compare only between sites with like neighbours, and to about 0.03 electron. A positive imbalance makes Vzz more positive, but uneven p orbitals, which aren't counted, often outweigh it.", "The gradient at Ni1, Ni2 and Ni3 is less sure than the known error says. In our repeats of gradients over 0.3 × 10²¹ V/m² that passed our other checks, our DFT code's and VASP's sizes differed by over a quarter at 17 of 48 sites of Ni and 12 of 44 of Ir, against 4% of all others.", "At Mn, Ni1, Ni2 and Ni3, a coarser mesh of k-points may change the gradient by up to a quarter, or by 0.04 × 10²¹ V/m² where it is small.", "Where the asymmetry is near 1, Vzz's sign and axis say little."]}, "run_times": {"this_property": ["Our DFT code, r²SCAN single point with electric field gradients, 2 runs (12 atoms, spin-polarised): 2.3 min (630 k-points) and 2.8 min (1,386 k-points) on 16 vCPUs.", "Our DFT code, r²SCAN single point (12 atoms, 630 k-points, spin-polarised): 1.9 min on 16 vCPUs (AMD EPYC).", "Together these used 1.8 vCPU-hours."]}}